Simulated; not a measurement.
{"series": "on amorphous SiO₂ with 4.1 OH per nm²: Ta(NMe₂)₅ loses one NMe₂ after another, the first as it arrives from the gas", "what_changes": "the number of ligands already lost", "about": "These values are gathered from the members' own records, and the series may have further members that aren't given here. A pair of members is compared in the methods that have both. The methods disagree on it if two put it in opposite orders, each by more than any stated margin, and it's otherwise too close to tell if one is within that margin. Signs are counted likewise. A percentage is null where the mean size is within the margin. Agreement between methods doesn't show that they're right.", "quantities": [{"quantity": "the barrier from the lowest earlier minimum on the surface to the saddle, in eV", "methods_and_checks": ["Plane-wave PAW DFT on slabs in VASP 6.6.1, with no zero-point terms. A learned potential proposed the structures, r²SCAN+rVV10 converged them, and any other method is a single point on those. This sort of step missed our check against measurements. Against 4 measured apparent activation energies, of silanes with silica's OH and of water with Al–CH₃, with zero-point terms added, r²SCAN+rVV10 was off by 0.27 eV on average (31% of their mean size), and too low in 2. On the same structures the error was 0.26 eV (30%) in HSE06-D3(BJ), 0.28 eV (33%) in rev-vdW-DF2, 0.48 eV (56%) in RPBE. Of 5 differences over 0.3 eV between those cases, r²SCAN+rVV10 had the right sign in 3, and was off by 0.45 eV (55%) on average. One reference was measured in supercritical CO₂, and one is our slope through two measured rates. No barrier of a metal precursor, or on a nitride, was checked. As a rough test of energies, one molecule's ligand exchanges in r²SCAN+rVV10 released this share of a whole cycle's measured heat, which includes the film's condensation: 72% for Al₂O₃. These checks, and any counts of repeated searches, are from calculations in our DFT code, another code. On our DFT code's structures for 81 cases, VASP's barriers and energies differed from that code's by a mean 0.016 eV in r²SCAN+rVV10 (1.4% of their mean size), by 0.009 eV or less in HSE06-D3(BJ) and RPBE (under 1%), and by 0.031 eV in rev-vdW-DF2 (3%). In the 38 quickest of 64 cases that were repeated whole, r²SCAN+rVV10's values differed by a median 0.013 eV (1%). But three of those searches ended with another path or site, and had values up to fourfold, or 1.5 eV, apart. RPBE has no dispersion term, so can put a state that dispersion binds, as it does a large adsorbed molecule, far too high. The methods' agreement is therefore also counted without it. A value “on a cluster” is a hybrid's on the slab, corrected to the named method on a cluster that is cut from it, and so isn't independent of that hybrid's."], "members": [{"member": "0", "note": "Its own record lists a doubt. It lies at whichever site of one amorphous patch its own search chose, so a difference from another member can be that of their sites.", "r²SCAN+rVV10": 0.02, "HSE06-D3(BJ)": 0.03, "rev-vdW-DF2": 0.02, "RPBE": 0.02, "ωB97M-V on a cluster": 0.07}, {"member": "2", "note": "Its own record lists a doubt. Its first exchange was kept to paired silanols, and so may be at another site than that exchange's own record has. It lies at whichever site of one amorphous patch its own search chose, so a difference from another member can be that of their sites.", "r²SCAN+rVV10": 0.55, "HSE06-D3(BJ)": 0.65, "rev-vdW-DF2": 0.59, "RPBE": 0.62, "ωB97M-V on a cluster": 0.69}], "agreement": {"margin": 0.03, "all methods but RPBE and ωB97M-V on a cluster": {"on_each_member's_sign": {"agree": 1, "disagree": 0, "too_close_to_tell": 1}, "on_each_pair's_order": {"agree": 1, "disagree": 0}}, "all methods": {"on_each_member's_sign": {"agree": 1, "disagree": 0, "too_close_to_tell": 1}, "on_each_pair's_order": {"agree": 1, "disagree": 0}}, "HSE06-D3(BJ) against r²SCAN+rVV10": {"on_each_member's_sign": {"agree": 1, "disagree": 0, "too_close_to_tell": 1}, "on_each_pair's_order": {"agree": 1, "disagree": 0}, "mean_difference": 0.055, "mean_absolute_difference_as_percent_of_the_mean_size": 19.3, "mean_absolute_difference_in_changes_between_members_as_percent_of_their_mean_size": 17.0}, "rev-vdW-DF2 against r²SCAN+rVV10": {"on_each_member's_sign": {"agree": 1, "disagree": 0, "too_close_to_tell": 1}, "on_each_pair's_order": {"agree": 1, "disagree": 0}, "mean_difference": 0.02, "mean_absolute_difference_as_percent_of_the_mean_size": 7.0, "mean_absolute_difference_in_changes_between_members_as_percent_of_their_mean_size": 7.5}, "RPBE against r²SCAN+rVV10": {"on_each_member's_sign": {"agree": 1, "disagree": 0, "too_close_to_tell": 1}, "on_each_pair's_order": {"agree": 1, "disagree": 0}, "mean_difference": 0.035, "mean_absolute_difference_as_percent_of_the_mean_size": 12.3, "mean_absolute_difference_in_changes_between_members_as_percent_of_their_mean_size": 13.2}, "ωB97M-V on a cluster against r²SCAN+rVV10": {"on_each_member's_sign": {"agree": 1, "disagree": 0, "too_close_to_tell": 1}, "on_each_pair's_order": {"agree": 1, "disagree": 0}, "mean_difference": 0.095, "mean_absolute_difference_as_percent_of_the_mean_size": 33.3, "mean_absolute_difference_in_changes_between_members_as_percent_of_their_mean_size": 17.0}}}, {"quantity": "the largest rise on the whole way from the reactants to the products, any desorption included, in eV", "methods_and_checks": ["Plane-wave PAW DFT on slabs in VASP 6.6.1, with no zero-point terms. A learned potential proposed the structures, r²SCAN+rVV10 converged them, and any other method is a single point on those. This sort of step missed our check against measurements. Against 4 measured apparent activation energies, of silanes with silica's OH and of water with Al–CH₃, with zero-point terms added, r²SCAN+rVV10 was off by 0.27 eV on average (31% of their mean size), and too low in 2. On the same structures the error was 0.26 eV (30%) in HSE06-D3(BJ), 0.28 eV (33%) in rev-vdW-DF2, 0.48 eV (56%) in RPBE. Of 5 differences over 0.3 eV between those cases, r²SCAN+rVV10 had the right sign in 3, and was off by 0.45 eV (55%) on average. One reference was measured in supercritical CO₂, and one is our slope through two measured rates. No barrier of a metal precursor, or on a nitride, was checked. As a rough test of energies, one molecule's ligand exchanges in r²SCAN+rVV10 released this share of a whole cycle's measured heat, which includes the film's condensation: 72% for Al₂O₃. These checks, and any counts of repeated searches, are from calculations in our DFT code, another code. On our DFT code's structures for 81 cases, VASP's barriers and energies differed from that code's by a mean 0.016 eV in r²SCAN+rVV10 (1.4% of their mean size), by 0.009 eV or less in HSE06-D3(BJ) and RPBE (under 1%), and by 0.031 eV in rev-vdW-DF2 (3%). In the 38 quickest of 64 cases that were repeated whole, r²SCAN+rVV10's values differed by a median 0.013 eV (1%). But three of those searches ended with another path or site, and had values up to fourfold, or 1.5 eV, apart. RPBE has no dispersion term, so can put a state that dispersion binds, as it does a large adsorbed molecule, far too high. The methods' agreement is therefore also counted without it. A value “on a cluster” is a hybrid's on the slab, corrected to the named method on a cluster that is cut from it, and so isn't independent of that hybrid's."], "members": [{"member": "0", "note": "Its own record lists a doubt. It lies at whichever site of one amorphous patch its own search chose, so a difference from another member can be that of their sites.", "r²SCAN+rVV10": 0.49, "HSE06-D3(BJ)": 0.21, "rev-vdW-DF2": 0.35, "RPBE": 0.53, "ωB97M-V on a cluster": 0.38}, {"member": "2", "note": "Its own record lists a doubt. Its first exchange was kept to paired silanols, and so may be at another site than that exchange's own record has. It lies at whichever site of one amorphous patch its own search chose, so a difference from another member can be that of their sites.", "r²SCAN+rVV10": 0.83, "HSE06-D3(BJ)": 0.69, "rev-vdW-DF2": 0.73, "RPBE": 0.62, "ωB97M-V on a cluster": 0.78}], "agreement": {"margin": 0.03, "all methods but RPBE and ωB97M-V on a cluster": {"on_each_member's_sign": {"agree": 2, "disagree": 0}, "on_each_pair's_order": {"agree": 1, "disagree": 0}}, "all methods": {"on_each_member's_sign": {"agree": 2, "disagree": 0}, "on_each_pair's_order": {"agree": 1, "disagree": 0}}, "HSE06-D3(BJ) against r²SCAN+rVV10": {"on_each_member's_sign": {"agree": 2, "disagree": 0}, "on_each_pair's_order": {"agree": 1, "disagree": 0}, "mean_difference": -0.21, "mean_absolute_difference_as_percent_of_the_mean_size": 31.8, "mean_absolute_difference_in_changes_between_members_as_percent_of_their_mean_size": 41.2}, "rev-vdW-DF2 against r²SCAN+rVV10": {"on_each_member's_sign": {"agree": 2, "disagree": 0}, "on_each_pair's_order": {"agree": 1, "disagree": 0}, "mean_difference": -0.12, "mean_absolute_difference_as_percent_of_the_mean_size": 18.2, "mean_absolute_difference_in_changes_between_members_as_percent_of_their_mean_size": 11.8}, "RPBE against r²SCAN+rVV10": {"on_each_member's_sign": {"agree": 2, "disagree": 0}, "on_each_pair's_order": {"agree": 1, "disagree": 0}, "mean_difference": -0.085, "mean_absolute_difference_as_percent_of_the_mean_size": 18.9, "mean_absolute_difference_in_changes_between_members_as_percent_of_their_mean_size": 73.5}, "ωB97M-V on a cluster against r²SCAN+rVV10": {"on_each_member's_sign": {"agree": 2, "disagree": 0}, "on_each_pair's_order": {"agree": 1, "disagree": 0}, "mean_difference": -0.08, "mean_absolute_difference_as_percent_of_the_mean_size": 12.1, "mean_absolute_difference_in_changes_between_members_as_percent_of_their_mean_size": 17.6}}}, {"quantity": "the reaction energy, in eV", "methods_and_checks": ["Plane-wave PAW DFT on slabs in VASP 6.6.1, with no zero-point terms. A learned potential proposed the structures, r²SCAN+rVV10 converged them, and any other method is a single point on those. This sort of step missed our check against measurements. Against 4 measured apparent activation energies, of silanes with silica's OH and of water with Al–CH₃, with zero-point terms added, r²SCAN+rVV10 was off by 0.27 eV on average (31% of their mean size), and too low in 2. On the same structures the error was 0.26 eV (30%) in HSE06-D3(BJ), 0.28 eV (33%) in rev-vdW-DF2, 0.48 eV (56%) in RPBE. Of 5 differences over 0.3 eV between those cases, r²SCAN+rVV10 had the right sign in 3, and was off by 0.45 eV (55%) on average. One reference was measured in supercritical CO₂, and one is our slope through two measured rates. No barrier of a metal precursor, or on a nitride, was checked. As a rough test of energies, one molecule's ligand exchanges in r²SCAN+rVV10 released this share of a whole cycle's measured heat, which includes the film's condensation: 72% for Al₂O₃. These checks, and any counts of repeated searches, are from calculations in our DFT code, another code. On our DFT code's structures for 81 cases, VASP's barriers and energies differed from that code's by a mean 0.016 eV in r²SCAN+rVV10 (1.4% of their mean size), by 0.009 eV or less in HSE06-D3(BJ) and RPBE (under 1%), and by 0.031 eV in rev-vdW-DF2 (3%). In the 38 quickest of 64 cases that were repeated whole, r²SCAN+rVV10's values differed by a median 0.013 eV (1%). But three of those searches ended with another path or site, and had values up to fourfold, or 1.5 eV, apart. RPBE has no dispersion term, so can put a state that dispersion binds, as it does a large adsorbed molecule, far too high. The methods' agreement is therefore also counted without it. A value “on a cluster” is a hybrid's on the slab, corrected to the named method on a cluster that is cut from it, and so isn't independent of that hybrid's."], "members": [{"member": "0", "note": "Its own record lists a doubt. It lies at whichever site of one amorphous patch its own search chose, so a difference from another member can be that of their sites.", "r²SCAN+rVV10": -1.95, "HSE06-D3(BJ)": -2.12, "rev-vdW-DF2": -1.88, "RPBE": -0.87}, {"member": "2", "note": "Its own record lists a doubt. Its first exchange was kept to paired silanols, and so may be at another site than that exchange's own record has. It lies at whichever site of one amorphous patch its own search chose, so a difference from another member can be that of their sites.", "r²SCAN+rVV10": 0.58, "HSE06-D3(BJ)": 0.53, "rev-vdW-DF2": 0.53, "RPBE": -0.66, "ωB97M-V on a cluster": 0.54}], "agreement": {"margin": 0.03, "all methods but RPBE and ωB97M-V on a cluster": {"on_each_member's_sign": {"agree": 2, "disagree": 0}, "on_each_pair's_order": {"agree": 1, "disagree": 0}}, "all methods": {"on_each_member's_sign": {"agree": 1, "disagree": 1}, "on_each_pair's_order": {"agree": 1, "disagree": 0}}, "HSE06-D3(BJ) against r²SCAN+rVV10": {"on_each_member's_sign": {"agree": 2, "disagree": 0}, "on_each_pair's_order": {"agree": 1, "disagree": 0}, "mean_difference": -0.11, "mean_absolute_difference_as_percent_of_the_mean_size": 8.7, "mean_absolute_difference_in_changes_between_members_as_percent_of_their_mean_size": 4.7}, "rev-vdW-DF2 against r²SCAN+rVV10": {"on_each_member's_sign": {"agree": 2, "disagree": 0}, "on_each_pair's_order": {"agree": 1, "disagree": 0}, "mean_difference": 0.01, "mean_absolute_difference_as_percent_of_the_mean_size": 4.7, "mean_absolute_difference_in_changes_between_members_as_percent_of_their_mean_size": 4.7}, "RPBE against r²SCAN+rVV10": {"on_each_member's_sign": {"agree": 1, "disagree": 1}, "on_each_pair's_order": {"agree": 1, "disagree": 0}, "mean_difference": -0.08, "mean_absolute_difference_as_percent_of_the_mean_size": 91.7, "mean_absolute_difference_in_changes_between_members_as_percent_of_their_mean_size": 91.7}}}]}